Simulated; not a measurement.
{"formula": "PbNi(SeO3)2", "space_group": "Cmc2_1", "property": "piezoelectric response", "method": {"name": "r²SCAN+U (U = 2.4 eV on Ni), from the Berry phases and stresses of strained cells, the Born charges and the vibrations at Γ, at 0 K, with those charges from Berry phases, and with the electronic permittivity in HSE06, in its magnetic order and averaged over that order's domains", "program": "dft", "known_error": "In our tests of r²SCAN on three crystals like wurtzite, d₃₃ was 2 to 20% from the measured one, and a soft crystal's coefficients, or those whose electrons' and atoms' parts largely cancel, can be much further off; none of those tests was on a magnet."}, "notes": ["Perturbation theory here doesn't take r²SCAN with spin, so the electronic permittivity, on which k² and g rest in part, is HSE06's. In our tests HSE06's electronic permittivity was 5% below the measured one in MnO, and 7 to 25% below PBEsol+U's in four oxides.", "The coefficients are the independent ones of one structural domain, in Voigt's notation, with x along a and y in the plane of a and b. e is for a held strain, and d for a free crystal. Both change sign in the inverted crystal.", "The values leave out spin–orbit coupling.", "The remaining notes are on the crystal's structure and ground state.", "A real form can lie above another if it is made at high pressure or temperature. DFT can also misrank two forms, as r²SCAN puts rutile above anatase, and hcp Co above bcc.", "In our tests on oxides of divalent Mn or Ni, the gap in r²SCAN with a U was mostly too narrow, by up to 1.8 eV.", "With spin–orbit coupling a gap in r²SCAN+U is usually too narrow, so it needn't be nearer the real one than the gap without.", "r²SCAN+U can choose the wrong magnetic order, or give one to a crystal that really has none."], "caution": "The crystal's structure or ground state is in some doubt; see the notes after the results.", "values": {"largest_longitudinal_e_C_per_m2": 1.38, "largest_longitudinal_d_pC_per_N": 33.0, "largest_shear_d_pC_per_N": 85.2, "size_of_hydrostatic_d_pC_per_N": 2.7, "largest_longitudinal_g_mV_m_per_N": 149, "largest_thickness_coupling_k2_percent": 8.2, "largest_shear_thickness_coupling_k2_percent": 37.9, "largest_clamped_film_e31f_C_per_m2": 1.89, "largest_harvesting_figure_GPa": 17.5, "e_C_per_m2": {"e15": 1.68, "e24": 0.62, "e31": 0.15, "e32": 0.26, "e33": 0.14}, "d_pC_per_N": {"d15": 85.2, "d24": 44.5, "d31": 0.2, "d32": 1.7, "d33": 0.8}, "elastic_constants_GPa": {"C11": 160, "C12": 54.0, "C13": 44.8, "C22": 127, "C23": 41.1, "C33": 77.9, "C44": 13.9, "C55": 19.7, "C66": 41.8}}, "structure": {"cell": {"a": 5.479, "b": 9.211, "c": 11.519}, "sites": [["Pb", "4a", 0, 0.1727, 0], ["Ni", "4a", 0, 0.1665, 0.3164], ["Se", "4a", 0, 0.1693, 0.6607], ["Se", "4a", 0, 0.4864, 0.853], ["O", "4a", 0, 0.0633, 0.7814], ["O", "4a", 0, 0.35, 0.4208], ["O", "8b", 0.2286, 0.3962, 0.9266], ["O", "8b", 0.2477, 0.2791, 0.6849]], "relaxed_in": "r²SCAN+U (U = 2.4 eV on Ni)", "starting_structure": "a measured one from the Crystallography Open Database"}, "ground_state": {"method": "r²SCAN+U", "program": "dft", "energy_above_hull_meV_per_atom": 6, "magnetic_order": "antiferromagnetic"}, "notes_on_the_results": {"notes": ["The longitudinal e is largest in size along (x, y, z) = (0.81, 0.00, 0.59), at +1.38 C/m². Of that, −0.18 comes from the electrons with the atoms held, and +1.56 from the atoms' shifts, to which the vibration at 47 cm⁻¹ (53% Pb, 21% O and 16% Se, by kinetic energy) gives +0.78.", "A plate's most nearly longitudinal thickness vibration has a coupling k² of up to 8.2%, with the plate's normal along (x, y, z) = (0.65, 0.00, 0.76). Along it, the static permittivity with the cell held is 17.8, and the stiffness against stretching is 95 GPa. A shear thickness vibration's k² is up to 37.9%, with the normal along a. Its motion is along (x, y, z) = (0.00, 0.00, 1.00), with an e of 1.68 C/m² in size and a stiffness at zero field of 19.7 GPa. The static permittivity along that normal is 26.4.", "In a film that its substrate holds in the plane, the transverse coefficient e₃₁,f, which is the charge on its faces for a stretch in the plane, is up to 1.89 C/m² in size, with the film's normal along (x, y, z) = (0.81, 0.00, 0.59). With that normal, e₃₁,f is −1.89 C/m² for a stretch along (x, y, z) = (−0.59, 0.00, 0.81), against −0.54 for one across that. Of the −1.89, +0.21 comes from the electrons with the atoms held, and −2.10 from the atoms' shifts, to which the vibration at 47 cm⁻¹ (53% Pb, 21% O and 16% Se, by kinetic energy) gives −1.17. The harvesting figure e₃₁,f²/ε is up to 17.5 GPa, with the normal along (x, y, z) = (0.71, 0.00, 0.70), where e₃₁,f is 1.82 C/m² in size and the film's relative permittivity is 21.3.", "In size, the largest longitudinal d is 33.0 pC/N, along (x, y, z) = (0.81, 0.00, 0.58). The largest voltage coefficient g of a plate with electrodes on its faces, which is d over the free crystal's permittivity, both along its normal, is 149 mV m/N, along (x, y, z) = (0.00, 0.79, 0.61). The largest shear coefficient of any cut is 85.2 pC/N in size, with the field along a, and the shear in a plane that contains the field. The hydrostatic coefficient, which is the polarisation that an equal pressure on all sides gives, is 2.7 pC/N in size. For a field along the polar axis, in whichever sense gives the larger result, the least of the three principal strain coefficients is 0.2 pC/N. That is no further from zero than its error of 0.8 pC/N, so its sign isn't settled.", "For comparison, the crystal was relaxed again and calculated wholly in PBEsol, with a U of 6.2 eV on Ni. Its volume there is 1.1% smaller. Its gap on the k-mesh is then 3.51 eV. That gives a largest longitudinal e of 1.50 C/m² and d of 41.4 pC/N. That relaxation, and any run in PBEsol with phonons or Berry phases, count in this record's times, but not in its values.", "The remaining notes are on the crystal's structure and ground state.", "The crystal lies 6 meV per atom above another structure of this formula, a measured one (COD 4342415) in space group Pnma.", "The ground state's band edges weren't searched for again with spin–orbit coupling, so its gap with that may be too wide."]}, "run_times": {"this_property": ["r²SCAN+U finite-difference Γ-point phonons with their ground state (40 atoms, 16 k-points, spin-polarised): 15 min on 16 vCPUs (AMD EPYC).", "r²SCAN+U single point with Berry-phase polarisation, 70 runs (40 atoms, spin-polarised): from 32 s to 2.8 min (both of those: 30 k-points) on 16 vCPUs, summing to 94 min.", "HSE06 single point (40 atoms, 4 k-points, spin-polarised): 50 s on 16 vCPUs (AMD EPYC).", "HSE06 DFPT permittivity and Born charges with their ground state (40 atoms, 4 k-points, further k-points of its own for the field's response, spin-polarised): 19 min on 32 vCPUs (Intel Xeon).", "PBEsol+U single point (40 atoms, 16 k-points, spin-polarised): 35 s on 4 vCPUs (AMD EPYC).", "PBEsol+U single point (40 atoms, 64 k-points, spin-polarised): 37 s on 16 vCPUs (AMD EPYC).", "PBEsol+U relaxation (40 atoms, 16 k-points, spin-polarised, 7 steps): 41 s on 16 vCPUs (AMD EPYC).", "PBEsol+U single point with band energies, 3 runs (40 atoms, 64 k-points, spin-polarised): from 83 s (bands at 34 k-points) to 95 s (bands at 49 k-points) on 16 vCPUs (AMD EPYC), summing to 4.5 min.", "PBEsol+U DFPT Γ-point phonons, permittivity and Born charges with their ground state (40 atoms, 16 k-points, further k-points of its own for the field's response, spin-polarised): 7.0 min on 16 vCPUs (AMD EPYC).", "PBEsol+U DFPT Γ-point phonons with their ground state (40 atoms, 64 k-points, spin-polarised): 85 min on 16 vCPUs (Intel Xeon).", "PBEsol+U single point with Berry-phase polarisation, 9 runs (40 atoms, 45 k-points, spin-polarised): 20 to 94 s each on 16 vCPUs, summing to 8.2 min.", "Together these used 68 vCPU-hours."]}}